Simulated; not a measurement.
{"formula": "ZnAl5", "space_group": "P4/mmm", "property": "relaxed structure and formation energy", "method": {"name": "r²SCAN", "program": "dft", "known_error": "On alloys and other crystals with few anions or none in our tests, it missed measured formation enthalpies by 0.05 eV per atom and volumes by 1.5% on average. Its competing phases and elements may have used any of our builds. Put on one zero, their energies agreed within 0.13 meV per atom in nine of ten, but about one magnetic run in fifty ended in another state."}, "notes": ["A learned potential took the relaxation's first steps, and DFT finished it. No distortion of lower symmetry was looked for, except any that an order of spins or orbitals brings, so the crystal may be unstable against one.", "The hull is built from a list of measured and predicted phases of these elements, in the same method. Most of those were relaxed by a learned potential and then loosely by DFT, which in a few left the potential's cell as it was.", "The states at the Fermi level are averaged over about 0.1 eV.", "A label such as Al1 counts that element's sites, in the structure's order.", "The formation energy is relative to hcp Zn and fcc Al.", "Our list of phases has no other structure of this formula, so none was compared."], "structure": {"cell": {"a": 2.813, "c": 11.905}, "sites": [["Zn", "1a", 0, 0, 0], ["Al", "1d", 0.5, 0.5, 0.5], ["Al", "2g", 0, 0, 0.3317], ["Al", "2h", 0.5, 0.5, 0.1622]], "relaxed_in": "r²SCAN", "before_relaxation": {"source": "a calculated one from the Alexandria database", "space_group": "P4/mmm", "cell": {"a": 2.832, "c": 12.196}, "sites": [["Zn", "1a", 0, 0, 0], ["Al", "1d", 0.5, 0.5, 0.5], ["Al", "2g", 0, 0, 0.3332], ["Al", "2h", 0.5, 0.5, 0.1628]]}}, "values": {"formation_energy_eV_per_atom": 0.014, "energy_above_hull_meV_per_atom": 14, "cohesive_energy_eV_per_atom": 3.22, "band_gap_eV": 0.0, "states_at_fermi_level_per_eV_per_atom": 0.32, "unenhanced_sommerfeld_coefficient_mJ_per_K2_per_mol_of_atoms": 0.75, "density_g_per_cm3": 3.53, "volume_Å3_per_atom": 15.7, "magnetic_order": "none", "dimensions_of_bonding": 3, "is_polar": false, "nearest_neighbours_Å": {"Zn–Al": 2.77, "Al–Al": 2.81}, "neighbours": {"Zn": "8 Al at 2.77 Å and 4 Zn at 2.81 Å [cuboctahedron]", "Al1": "12 Al (4 at 2.81 and 8 at 2.82 Å) [cuboctahedron]", "Al2": "12 Al (4 at 2.81, 4 at 2.82 and 4 at 2.83 Å) [cuboctahedron]", "Al3": "4 Zn at 2.77 Å and 8 Al (4 at 2.81 and 4 at 2.83 Å) [cuboctahedron]"}, "lowest_mixture_of_other_formulas": [{"formula": "Al", "share_of_atoms": 0.833}, {"formula": "Zn", "share_of_atoms": 0.167}], "energy_above_that_mixture_meV_per_atom": 14}, "notes_on_the_results": {"notes": ["The relaxed crystal is itself among the listed phases, one from Alexandria.", "No moments survive from a start with parallel spins."]}, "run_times": {"relaxation_and_ground_state": ["The learned potential PET-MAD, first guess at the structure, which DFT may not use (6 atoms): 26 s on 4 vCPUs (Intel Xeon).", "r²SCAN single point, 4 runs (6 atoms): from 5 s (98 k-points, spin-polarised) to 6 s (864 k-points) on 4 vCPUs (AMD EPYC), summing to 21 s.", "r²SCAN relaxation (6 atoms, 392 k-points, 6 steps): 8 s on 4 vCPUs (AMD EPYC).", "r²SCAN relaxation (6 atoms, 864 k-points, 9 steps): 8 s on 16 vCPUs (AMD EPYC).", "r²SCAN single point with band energies (6 atoms, 484 k-points, bands at 238 k-points): 8 s on 4 vCPUs (AMD EPYC).", "Together these used 6.3 vCPU-minutes."]}}